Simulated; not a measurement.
{"material": "A free film of polar orthorhombic (Pca2₁) ZrO2 with (101) faces, 8 layers of cations thick, at its crystal's own lattice, with 4 × (H2O taken up) on each face of the cell, with 1 × (H⁺ taken off on the polarisation's positive face and H⁺ added on its negative one) in the cell", "series": ["A free film of polar orthorhombic (Pca2₁) ZrO2 with (101) faces, 8 layers of cations thick, at its crystal's own lattice, with n × (H2O taken up) on each face of the cell, with 1 × (H⁺ taken off on the polarisation's positive face and H⁺ added on its negative one) in the cell. What changes is the number n.", "A free film of polar orthorhombic (Pca2₁) ZrO2 with (101) faces, 8 layers of cations thick, at its crystal's own lattice, with 4 × (H2O taken up) on each face of the cell. What changes is what cancels the polarisation's bound charge.", "A free film of a compound in the phase polar orthorhombic (Pca2₁) with (101) faces, 8 layers of cations thick, at its crystal's own lattice, with 4 × (H2O taken up) on each face of the cell, with 1 × (H⁺ taken off on the polarisation's positive face and H⁺ added on its negative one) in the cell. What changes is the compound."], "method": "Plane-wave PAW DFT in VASP 6.6.1, with static nuclei and a 600 eV cutoff, on a neutral periodic film of Zr16O40H16 with 14 Å of vacuum and a dipole correction. It was cut from the crystal's r²SCAN+rVV10 structure (indexed on a cell of 5.273, 5.062 and 5.085 Å at 90.0°, 90.0° and 90.0°), with a face of 5.062 × 7.325 Å at 90.0°. Energies are on a 2×1 k-mesh that is shifted off Γ. Levels are on a 2×2 one with Γ, which can miss a band's edge, and so are HSE06's energies, as differences from r²SCAN+rVV10's. One-shot HSE06 is HSE06's energy and levels on r²SCAN+rVV10's orbitals, without self-consistency. There is no vibrational energy, substrate or electrode. The learned potential PET-MAD, with an electrostatic term of ours, relaxed 2045 arrangements of a face on 2 cuts of the crystal, with the inside held, and then 64 whole films. It also relaxed 4 starts made from the forms that like films take at another thickness or strain, in a smaller cell or in a like compound. This film comes from such a start. With steps from PET-MAD, r²SCAN+rVV10 relaxed 5 structures, and this is the lowest that keeps the phase. The others ended +0.04, +0.15, +0.19 and +0.24 eV from it. No larger cell was searched, and no other phase unless this film or a like one fell into it. Every atom was free, with no symmetry. The other functionals' values are single points on that structure and on its crystal's. By our own marks, a film keeps its phase if at most a twentieth of its middle layers' bonds break, as few are new, and as vectors they lie within 0.35 Å of the crystal's on average. A bond that moves by over 1.2 Å counts as broken.", "known_errors": ["We have no measured energy for this sort of ending.", "The crystals' ionisation energies in HSE06, one-shot or self-consistent, against 9 from photoemission on oxides and GaN: 7% off on average (our mark is 10%), and 3 are too large in size; the changes between them are 71% off (mark 50%), and 24 of 27 go the right way. This missed our marks.", "A search with twice the effort, from another seed, found a lower form, by over 0.02 J/m², in 3 of 34 films with an ending or moved ions that keep their phase. The largest gain was 0.09 J/m², or 8% of their mean surface energy.", "The records give the forms so found, but a film with no such start may have missed as much.", "With hydrogen on the faces, the levels depend on which of several nearly tied arrangements is lowest. In 33 of our first 94 watered films with several forms, those within 0.1 eV of each other differed by over 0.5 eV in the vacuum's step, and by up to 1.9 eV, or 30% of an ionisation energy.", "In PBEsol, Quantum ESPRESSO's energies for each area differ from VASP's by 1.1% on average, in 82 of our bare films.", "On average over the 319 of our bare ZrO2 films that had both, one-shot HSE06 differs from self-consistent HSE06 by 0.2% in the energy for each area, +0.05 eV (+0.6%) in the ionisation energy and +0.12 eV (+2.4%) in the gap."], "doubts": ["Some of these results are doubtful; see the notes after them."], "thickness_at_the_crystal's_density_nm": 1.46, "r²SCAN+rVV10_phase": "Of the 81 bonds that its middle has as cut, it has broken 0, and it has made 0 new. As vectors they lie 0.05 Å from the crystal's. The coordination there is 6.7. So it keeps its phase.", "energies": {"about": "The film's energy over that of its crystal and the gases, for the area of its two faces, so it's their mean. The cell takes up 8 H2O, as free molecules at 0 K.", "surface_energy_J_per_m2": {"r²SCAN+rVV10": -0.521, "r²SCAN": -0.503, "PBEsol": -0.594, "LDA": -1.045, "one-shot HSE06": -0.301}, "the_compound's_usual_phase": "monoclinic (P2₁/c)", "the_film's_energy_over_that_phase's_crystal_and_the_gases_meV_per_cation": {"r²SCAN+rVV10": -115.9, "r²SCAN": -95.5, "PBEsol": -119.5, "LDA": -262.2, "one-shot HSE06": -24.7}, "its_own_crystal's_part_of_that_meV_per_cation": {"r²SCAN+rVV10": 34.8, "r²SCAN": 50.0, "PBEsol": 52.3, "LDA": 40.1, "one-shot HSE06": 62.4}, "coverage": "10.79 × (H2O taken up) per nm²", "energy_of_the_change_from_the_bare_film_eV": {"for": "the whole cell", "r²SCAN+rVV10": -12.33, "r²SCAN": -11.127, "PBEsol": -11.005, "LDA": -14.199, "one-shot HSE06": -9.633, "methods_agree_on_the_sign": "yes"}}, "r²SCAN+rVV10_stress": {"about": "The film's stress beyond its crystal's, as the mean of its two faces. It's positive where a face would shrink, and x is along the cell's first axis.", "surface_stress_N_per_m": {"xx": 0.58, "yy": 0.22, "xy": -0.22}}, "r²SCAN+rVV10_polarisation": {"the_crystal's_bound_charge_by_formal_charges": "0.91 e on each face of the cell (39 μC/cm²), positive on the bottom", "opposite_charge_of_the_moved_ions_e": 1, "cations'_mean_shift_against_the_anions_along_x_y_and_the_normal_A": {"in_the_crystal": [0.0, -0.201, -0.208], "in_the_film's_middle": [0.009, -0.205, -0.228]}, "about_that_shift": "The film's is the crystal's, plus the mean change in each middle cation's offset from the centre of the 8 anions that are its nearest in the unstrained crystal.", "that_shift_in_the_middle_along_the_crystal's_as_percent_of_it": 106}, "levels_eV": {"the_top's_vacuum_over_the_bottom's": {"r²SCAN+rVV10": -1.16, "r²SCAN": -1.16, "PBEsol": -1.09, "LDA": -1.09}, "about_the_edges": "Against the vacuum beside each face. The film's own edges are its last filled and first empty levels, wherever in the film they lie. The crystal's edges are those of the bulk, placed by the mean potential at the middle layers' cations, so they leave out surface states and confinement.", "the_film's_own_edges": {"r²SCAN+rVV10": {"top": {"ionisation_energy": 4.92, "electron_affinity": 0.84}, "bottom": {"ionisation_energy": 6.09, "electron_affinity": 2.0}, "gap": 4.08}, "one-shot HSE06": {"top": {"ionisation_energy": 5.68, "electron_affinity": 0.46}, "bottom": {"ionisation_energy": 6.85, "electron_affinity": 1.62}, "gap": 5.23}}, "the_crystal's_edges": {"r²SCAN+rVV10": {"top": {"ionisation_energy": 5.14, "electron_affinity": 0.75}, "bottom": {"ionisation_energy": 6.3, "electron_affinity": 1.92}, "gap": 4.38}, "one-shot HSE06": {"top": {"ionisation_energy": 5.88, "electron_affinity": 0.28}, "bottom": {"ionisation_energy": 7.05, "electron_affinity": 1.44}, "gap": 5.6}}, "change_in_the_crystal's_ionisation_energy_from_the_bare_film_as_the_faces'_mean": {"r²SCAN+rVV10": -1.07, "one-shot HSE06": -1.07, "methods_agree_on_the_sign": "yes"}}, "r²SCAN+rVV10_structure": {"about": "Coordinations are Hoppe's effective ones, with their weighted bond lengths. An anion's charge is Bader's, with its hydrogens'. A face's anions are those down to 1.2 Å under its outer layer of cations.", "space_group_within_0.05_A": "P1", "its_cut_leaves_two_like_faces": false, "the_crystal": {"coordination": 6.8, "bond_A": 2.148, "bader_charge_e": 2.68, "anions": ["4 O on 3 cations at 2.12 Å, -1.33 e", "4 O on 4 cations at 2.19 Å, -1.35 e"]}, "layers_of_cations_from_the_top": {"coordination": [6.6, 6.7, 6.7, 6.8, 6.7, 6.7, 6.7, 7.0], "bond_A": [2.143, 2.147, 2.147, 2.149, 2.147, 2.15, 2.146, 2.17], "bader_charge_e": [2.68, 2.68, 2.68, 2.68, 2.68, 2.68, 2.68, 2.69]}, "spacings_between_them_A": [1.811, 1.829, 1.833, 1.816, 1.865, 1.781, 1.859], "their_changes_from_the_crystal's_percent": [-1.0, -0.1, 0.1, -0.8, 1.9, -2.7, 1.6], "each_face's_anions_and_any_foreign_ones_inside": {"top": ["3 O on 3 cations at 2.12 Å, -1.31 e", "1 OH on 1 cation at 2.16 Å, -0.68 e", "2 OH on 2 cations at 2.24 Å, -0.71 e", "1 OH2 on 0 cations, -0.02 e", "2 OH2 on 1 cation at 2.34 Å, -0.00 e"], "bottom": ["2 O on 3 cations at 2.13 Å, -1.31 e", "2 OH on 1 cation at 2.07 Å, -0.68 e", "2 OH on 2 cations at 2.24 Å, -0.70 e", "1 OH on 3 cations at 2.28 Å, -0.70 e", "1 OH2 on 1 cation at 2.32 Å, +0.01 e"]}, "cell_A": [[5.062, 0.0, 0.0], [0.0, 7.325, 0.0], [0.0, 0.0, 33.5]], "fractional_positions": {"H": "0.6695 0.5495 0.7914; 0.5802 0.6065 0.7466; 0.5245 0.3004 0.7451; 0.8898 0.3994 0.7373; 0.4882 0.8634 0.7277; 0.2865 0.2334 0.7211; 0.0381 0.4547 0.6974; 0.1107 0.9758 0.6898; 0.2113 0.6701 0.6856; 0.7392 0.8025 0.2605; 0.7829 0.4886 0.2574; 0.9369 0.2553 0.2557; 0.6885 0.0808 0.2317; 0.4484 0.1896 0.2156; 0.1669 0.8055 0.2147; 0.5323 0.6070 0.2086", "O": "0.6470 0.5012 0.7651; 0.4742 0.2053 0.7259; 0.4963 0.7417 0.7166; 0.9841 0.3444 0.7145; 0.9196 0.9724 0.6907; 0.0782 0.6096 0.6688; 0.5765 0.4811 0.6620; 0.4680 0.9992 0.6592; 0.0610 0.2358 0.6353; 0.4417 0.7357 0.6105; 0.9205 0.8534 0.6096; 0.5272 0.2505 0.6062; 0.9318 0.4934 0.5806; 0.5378 0.9912 0.5563; 0.0679 0.1153 0.5540; 0.4627 0.5101 0.5532; 0.0690 0.7525 0.5254; 0.4588 0.2514 0.5020; 0.9268 0.3767 0.4996; 0.5356 0.7678 0.4983; 0.9232 0.0137 0.4721; 0.5400 0.5083 0.4474; 0.0729 0.6354 0.4451; 0.4589 0.0290 0.4432; 0.0746 0.2711 0.4164; 0.4676 0.7699 0.3932; 0.9295 0.8994 0.3924; 0.5391 0.2867 0.3879; 0.9357 0.5283 0.3617; 0.5411 0.0272 0.3370; 0.0619 0.1566 0.3349; 0.4740 0.5532 0.3349; 0.1149 0.8022 0.3145; 0.4328 0.2914 0.2868; 0.5959 0.8002 0.2801; 0.9081 0.4623 0.2797; 0.9567 0.1249 0.2509; 0.1204 0.7844 0.2422; 0.5088 0.5111 0.2278; 0.4954 0.0661 0.2233", "Zr": "0.7174 0.2173 0.6656; 0.7038 0.7545 0.6604; 0.2729 0.4734 0.6130; 0.2606 0.0064 0.6049; 0.7340 0.7339 0.5581; 0.7320 0.2666 0.5506; 0.2675 0.9936 0.5029; 0.2668 0.5247 0.4965; 0.7348 0.2515 0.4481; 0.7319 0.7850 0.4428; 0.2704 0.5127 0.3941; 0.2686 0.0447 0.3854; 0.7555 0.7730 0.3417; 0.7199 0.3010 0.3315; 0.2694 0.0241 0.2830; 0.2927 0.5687 0.2792"}}, "notes_on_the_results": {"doubts": ["The bare film that its change counts from is only metastable, 0.24 J/m² over one that has left the phase, in r²SCAN+rVV10.", "Some of its molecules are on no cation, and can turn at little cost, so its levels and the vacuum's step are those of just one of many nearly tied arrangements."]}, "run_times": ["a crystal's r²SCAN+rVV10 relaxation in VASP, with steps from PET-MAD, 2 runs (12 atoms): 274 to 1,361 s each on 16 vCPUs (AMD EPYC).", "a search of the faces with the learned potential PET-MAD, 6 runs (48 to 72 atoms): 233 to 1,175 s each on 16 vCPUs (AMD EPYC, Intel Xeon).", "a film's r²SCAN+rVV10 relaxation in VASP, with steps from PET-MAD, 14 runs (48 to 72 atoms): 327 to 2,246 s each on 16 vCPUs (AMD EPYC, Intel Xeon).", "relaxations with the learned potential PET-MAD, 7 runs (48 to 72 atoms): 24 to 98 s each on 8 vCPUs (AMD EPYC, Intel Xeon).", "a film's single points in VASP, in r²SCAN+rVV10, r²SCAN, PBEsol and the LDA, with Bader's charges by critic2, 2 runs (48 to 72 atoms): 730 to 1,168 s each on 16 vCPUs (AMD EPYC).", "a film's one-shot HSE06 single point in VASP, after one in r²SCAN+rVV10, 2 runs (48 to 72 atoms): 880 to 1,176 s each on 16 vCPUs (AMD EPYC, Intel Xeon).", "a crystal's single points in VASP, in r²SCAN+rVV10, r²SCAN, PBEsol and the LDA, with Bader's charges by critic2 (12 atoms): 180 s on 8 vCPUs (AMD EPYC).", "a crystal's one-shot HSE06 single point in VASP, after one in r²SCAN+rVV10, 3 runs (12 atoms): 143 to 197 s each on 8 vCPUs (AMD EPYC, Intel Xeon).", "a crystal's single points in VASP, in r²SCAN+rVV10, r²SCAN, PBEsol and the LDA, with Bader's charges by critic2, 2 runs (12 atoms): 179 to 240 s each on 16 vCPUs (AMD EPYC).", "a film's HSE06 single point in VASP, after one in r²SCAN+rVV10 (48 atoms): 4,817 s on 32 vCPUs (Intel Xeon).", "a crystal's HSE06 single point in VASP, after one in r²SCAN+rVV10 (12 atoms): 1,358 s on 32 vCPUs (AMD EPYC).", "a molecule's r²SCAN+rVV10 relaxation in VASP, and its single points in the other functionals (3 atoms): 457 s on 16 vCPUs (AMD EPYC)."]}